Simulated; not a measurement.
{"formula": "Ni5AlAs", "space_group": "P4/mmm", "property": "relaxed structure and formation energy", "method": {"name": "r²SCAN", "program": "dft", "known_error": "On alloys and other crystals with few anions or none in our tests, it missed measured formation enthalpies by 0.05 eV per atom and volumes by 1.5% on average. Its competing phases and elements may have used any of our builds. Put on one zero, their energies agreed within 0.13 meV per atom in nine of ten, but about one magnetic run in fifty ended in another state."}, "notes": ["A learned potential took the relaxation's first steps, and DFT finished it. No distortion of lower symmetry was looked for, except any that an order of spins or orbitals brings, so the crystal may be unstable against one.", "The hull is built from a list of measured and predicted phases of these elements, in the same method. Most of those were relaxed by a learned potential and then loosely by DFT, which in a few left the potential's cell as it was.", "In our tests the cohesive energies of 22 transition metals missed by 0.4 eV per atom on average, and a compound carries its elements' errors in proportion.", "The states at the Fermi level are averaged over about 0.1 eV.", "A label such as Ni1 counts that element's sites, in the structure's order.", "The formation energy is relative to ferromagnetic fcc Ni, fcc Al and black As (not its usual form).", "Our list of phases has no other structure of this formula, so none was compared."], "structure": {"cell": {"a": 3.615, "c": 6.345}, "sites": [["Ni", "1a", 0, 0, 0], ["Ni", "4i", 0, 0.5, 0.2706], ["Al", "1c", 0.5, 0.5, 0], ["As", "1b", 0, 0, 0.5]], "relaxed_in": "r²SCAN", "before_relaxation": {"source": "a calculated one from the Open Quantum Materials Database", "space_group": "P4/mmm", "cell": {"a": 3.648, "c": 6.39}, "sites": [["Ni", "1a", 0, 0, 0], ["Ni", "4i", 0, 0.5, 0.2713], ["Al", "1c", 0.5, 0.5, 0], ["As", "1b", 0, 0, 0.5]]}}, "values": {"formation_energy_eV_per_atom": -0.369, "energy_above_hull_meV_per_atom": 0, "cohesive_energy_eV_per_atom": 4.62, "band_gap_eV": 0.0, "states_at_fermi_level_per_eV_per_atom": 0.15, "unenhanced_sommerfeld_coefficient_mJ_per_K2_per_mol_of_atoms": 0.35, "density_g_per_cm3": 7.92, "volume_Å3_per_atom": 11.84, "magnetic_order": "none", "dimensions_of_bonding": 3, "is_polar": false, "nearest_neighbours_Å": {"Ni–As": 2.32, "Ni–Al": 2.49, "Ni–Ni": 2.49}, "neighbours": {"Ni1": "8 Ni at 2.49 Å and 4 Al at 2.56 Å [cuboctahedron]", "Ni2": "2 As at 2.32 Å, 7 Ni (2 at 2.49, 4 at 2.56 and 1 at 2.91 Å) and 2 Al at 2.49 Å", "Al": "12 Ni (8 at 2.49 and 4 at 2.56 Å) [cuboctahedron]", "As": "8 Ni at 2.32 Å [AsNi₈ cube]"}, "shortest_distances_of_other_pairs_Å": {"Al–Al": 3.61}, "lowest_mixture_of_other_formulas": [{"formula": "Ni3Al", "space_group": "Pm-3m", "share_of_atoms": 0.571, "formation_energy_eV_per_atom": -0.424, "structure_is_from": "the Materials Project"}, {"formula": "Ni12As5", "space_group": "I4/m", "share_of_atoms": 0.296, "formation_energy_eV_per_atom": -0.224, "structure_is_by_analogy": true}, {"formula": "Ni11As8", "space_group": "P4_12_12", "share_of_atoms": 0.132, "formation_energy_eV_per_atom": -0.309, "structure_is_from": "the Materials Project"}], "energy_above_that_mixture_meV_per_atom": -20}, "notes_on_the_results": {"notes": ["The relaxed crystal is itself among the listed phases, one built by analogy with a form of Pt₅AlAs.", "No lower state came from starting with parallel spins.", "Its electrons could fill whole bands, but these overlap the next by at least 1.05 eV."]}, "run_times": {"relaxation_and_ground_state": ["The learned potential PET-OMat, first guess at the structure, which DFT may not use (7 atoms): 9 s on 4 vCPUs (AMD EPYC).", "r²SCAN single point, 5 runs (7 atoms): from 5 s (384 k-points, light settings) to 7 s (1,000 k-points) on 4 vCPUs (AMD EPYC), summing to 31 s.", "r²SCAN relaxation (7 atoms, 400 k-points, 6 steps): 9 s on 4 vCPUs (AMD EPYC).", "r²SCAN single point with band energies (7 atoms, 512 k-points, bands at 242 k-points): 17 s on 4 vCPUs (AMD EPYC).", "Together these used 4.4 vCPU-minutes."]}}